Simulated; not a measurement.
{"formula": "Ca4MgPd5", "space_group": "P4/mmm", "property": "electric field gradients and quadrupole couplings", "method": {"name": "r²SCAN", "program": "our DFT code", "known_error": "In our tests on 74 crystals, 83 quadrupole couplings of various elements lay typically 10% from the measured ones, and within 25% four times in five, though small ones can be far off."}, "notes": ["The gradients are for atoms at rest. Vzz is the tensor's principal value of largest size. A coupling is the size of eQVzz/h, for the isotope's tabulated quadrupole moment Q (Stone, IAEA, INDC(NDS)-0833, 2021). A site's number counts its element's sites in the structure's order."], "caution": "Some of these results are doubtful; see the notes after them.", "structure": {"cell": {"a": 3.421, "c": 17.387}, "sites": [["Ca", "2g", 0, 0, 0.1896], ["Ca", "2g", 0, 0, 0.3964], ["Mg", "1a", 0, 0, 0], ["Pd", "1d", 0.5, 0.5, 0.5], ["Pd", "2h", 0.5, 0.5, 0.0817], ["Pd", "2h", 0.5, 0.5, 0.2926]], "relaxed_in": "r²SCAN", "starting_structure": "a calculated one from the Alexandria database"}, "values": {"sites": {"Ca1": {"Vzz_1e21_V_per_m2": -0.95, "asymmetry": 0.0, "isotope": "43Ca", "quadrupole_coupling_size_MHz": 0.935, "highest_NQR_line_MHz": 0.2}, "Ca2": {"Vzz_1e21_V_per_m2": -0.89, "asymmetry": 0.0, "isotope": "43Ca", "quadrupole_coupling_size_MHz": 0.873, "highest_NQR_line_MHz": 0.187}, "Mg": {"Vzz_1e21_V_per_m2": 0.27, "asymmetry": 0.0, "Vzz_axis": "along c", "isotope": "25Mg", "quadrupole_coupling_size_MHz": 1.29, "highest_NQR_line_MHz": 0.387}, "Pd1": {"Vzz_1e21_V_per_m2": 3.18, "asymmetry": 0.0, "isotope": "105Pd", "quadrupole_coupling_size_MHz": 50.7, "highest_NQR_line_MHz": 15.2}, "Pd2": {"Vzz_1e21_V_per_m2": null}, "Pd3": {"Vzz_1e21_V_per_m2": 2.64, "asymmetry": 0.0, "isotope": "105Pd", "quadrupole_coupling_size_MHz": 42.1, "highest_NQR_line_MHz": 12.6}}}, "ground_state": {"method": "r²SCAN", "program": "our DFT code", "energy_above_hull_meV_per_atom": 36, "magnetic_order": "none"}, "notes_on_the_results": {"notes": ["In 10²¹ V/m², Vzz comes out as −0.47 (asymmetry 0.00) at Pd2. That isn't given as a value, since it changes much with the k-points.", "The gradient at Pd1 and Pd3 is what is left of large parts that cancel. In our repeats of gradients over 0.3 × 10²¹ V/m² that passed our other checks, our DFT code's and VASP's sizes differed by over a quarter at 3 of 36 sites of Pd and 12 of 55 of Pt.", "At Ca1, Ca2, Pd1 and Pd3, a coarser mesh of k-points may change the gradient by up to a quarter, or by 0.04 × 10²¹ V/m² where it is small."]}, "run_times": {"this_property": ["Our DFT code, r²SCAN single point with electric field gradients, 2 runs (10 atoms): 12 s (1,014 k-points) and 15 s (1,944 k-points) on 16 vCPUs (AMD EPYC)."]}}